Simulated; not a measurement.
{"layers_of": "NH3", "formula": "H3N", "series": "Only the coverage changes.", "face": "Mo(321)", "about": "Part of a network of reactions for the thermal atomic layer deposition of Mo on itself. The slab was cut from the crystal at rev-vdW-DF2's lattice (a = 3.149 Å), and is 8.2 Å thick, with its lowest 45% of atoms held. It has narrow (110) terraces, between close-packed steps. In rev-vdW-DF2's tests of this slab with Cl, CO and an adatom, a finer k-mesh than the energies' moved an energy of adsorption by up to 0.02 eV (0.9%), a wider cell (where the site was the same) by 0.010 eV (0.5%), and more held layers by 0.007 eV (0.4%), where the percentages are of those energies' mean size.", "method": "Plane-wave PAW DFT in our DFT code. rev-vdW-DF2 made the structures and vibrations, from starts that learned potentials proposed, and r²SCAN+rVV10, optB88-vdW and RPBE are single points on those structures. optB88-vdW is close kin to rev-vdW-DF2, so their agreement shows little. RPBE has no dispersion, so it binds large fragments too weakly, to the slab and to each other. A star marks what is adsorbed. Energies are electronic, with no zero-point energy unless they say so. PET-MAD ran with D3 dispersion. The slab is Mo66, with its lowest 30 atoms held, in a cell of 1.11 nm² by 25 Å, with a dipole correction. Its k-mesh is 2×2 shifted for structures and 3×3 for energies, which are extrapolated from a Gaussian smearing of 0.2 eV. Each energy had a search for lower electronic states. rev-vdW-DF2's also tested for a magnet, and the other methods have spin only where it found one. Each layer is the lowest that was found with every copy whole and touching the slab, and with no atom of the slab over about 1.8 Å from its site. It has to repeat with the cell, so an order that doesn't fit is missed. Copies may not come within bonding distance, of about 1.25 single bonds, except by metal, Si or B atoms, or as bare P. Nothing here tests a layer against breaking up, or against a compound of the film.", "known_errors": ["Against 9 binding energies of H, O and small molecules on Ru, Rh and Ir, derived from measurements, the mean absolute error was 0.33 eV (29% of the mean size) in rev-vdW-DF2, 0.49 (43%) in r²SCAN+rVV10, 0.33 (29%) in optB88-vdW and 0.29 (25%) in RPBE. In rev-vdW-DF2, all of them were too strong. RPBE's error is mostly that of NH₃ and two alkanes, which it binds too weakly or not at all. In rev-vdW-DF2, 7 differences between them of over 0.2 eV (0.61 on average) were 25% off, and 100% had the right sign. So rev-vdW-DF2 missed our pass mark (0.2 eV and 25%, with differences under 50% off and 85% right in sign). Trends between faces are barely tested. No measured case had a halogen, a precursor or a large ligand, or was on Mo or a compound.", "Against the 7 densest layers seen in vacuum on Ru and Rh, the mean absolute error was 0.10 of a layer (17% of the mean size) in rev-vdW-DF2, 0.14 (23%) in r²SCAN+rVV10, 0.10 (17%) in optB88-vdW and 0.08 (14%) in RPBE. Ours end where one more molecule binds by under 30 kT, partly at assumed temperatures, and Cl's and Br's were 56% and 31% too dense in rev-vdW-DF2, though slow sticking may limit the measured ones. Against 2 measured falls of binding with coverage on Ru, the mean absolute error was 0.18 eV (41% of the mean size) in rev-vdW-DF2, 0.15 (34%) in r²SCAN+rVV10, 0.18 (40%) in optB88-vdW and 0.07 (16%) in RPBE. So rev-vdW-DF2 met our pass mark (20% in the layers, and 0.2 eV and 50% in the falls). No measured case was of a large ligand, or on Mo or a compound.", "For 42 random fragments and faces, a search twice as long from another seed differed by 0.010 eV a copy on average over 216 counts (4% of their mean change with coverage), and 0.24 at worst, where no atom of the slab had moved by over 0.8 Å. Where one had, it was 0.037 eV a copy on average over 69 counts (11% of their mean change with coverage), and 0.23 at worst.", "In 54 random cases with no spin in the narrower cells, VASP's r²SCAN+rVV10 gave the changes in a copy's mean energy with coverage within 0.011 eV of this program's on average (2.4% of their mean size), and 0.05 eV at worst."], "search": "At each count the learned potential PET-MAD began 64 to 96 relaxations, of ordered and random arrangements and of changes to the lowest. Another learned potential also ranked the lowest, with short anneals. DFT relaxed up to 5 of each count, and a lower one may exist.", "reaction": "NH3(g) → NH3*", "how_to_read": "A further copy's energy is the mean for those added since the row before. Structures have z from the clean slab's highest atom, and leave out H. Distances between copies leave out H. Only the last listed copy vibrates, with everything else still, and it needn't be a typical one.", "clean_face_in_rev-vdW-DF2": {"sides_Å": [[9.96, 0.0], [-1.99, 11.18]], "repeats_of_its_smallest_cell": 6, "work_function_eV": 4.45, "highest_atoms_Å": "Mo 5.02 -0.02 -2.32; Mo 5.02 9.29 -2.31; Mo 3.02 1.84 -2.32; Mo 7.01 7.43 -2.32; Mo -0.96 5.56 -2.31; Mo 1.03 3.70 -2.32; Mo 6.00 2.38 -1.45; Mo 7.99 0.52 -1.45; Mo 4.01 4.24 -1.45; Mo 7.99 9.83 -1.45; Mo 0.03 7.97 -1.45; Mo 2.02 6.10 -1.45; Mo 0.97 10.40 -0.74; Mo 2.96 8.54 -0.74; Mo 0.97 1.08 -0.74; Mo 4.95 6.67 -0.74; Mo 6.94 4.81 -0.74; Mo 8.93 2.95 -0.74; Mo 3.97 10.88 0.00; Mo 5.96 9.02 0.00; Mo 3.96 1.57 0.00; Mo 7.95 7.16 0.00; Mo -0.02 5.30 0.00; Mo 1.97 3.43 0.00"}, "layers": [{"copies": 1, "per_nm²": 0.9, "each_further_copy_eV": {"rev-vdW-DF2": -1.19, "r²SCAN+rVV10": -1.3, "optB88-vdW": -1.19, "RPBE": -0.76, "range": "0.54 eV, 49% of their mean size (0.11 eV without RPBE)", "signs": "agree"}, "in_rev-vdW-DF2": {"copies_by_their_bonds": {"N to 1 Mo": 1}, "bonds_to_the_slab_Å": {"N–Mo": "2.29"}, "mean_bader_charge_e": 0.05, "work_function_eV": 3.75, "largest_move_of_a_slab_atom_Å": 0.13, "the_last_copy's_wavenumbers_cm-1": "68 98 114 316 515 536 1152 1570 1583 3283 3392 3432", "structure_Å": "N 4.45 2.54 2.12"}}, {"copies": 4, "per_nm²": 3.6, "each_further_copy_eV": {"rev-vdW-DF2": -0.95, "r²SCAN+rVV10": -1.03, "optB88-vdW": -0.96, "RPBE": -0.49, "range": "0.54 eV, 63% of their mean size (0.08 eV without RPBE)", "signs": "agree"}, "mean_of_all_copies_eV": {"rev-vdW-DF2": -1.01, "r²SCAN+rVV10": -1.09, "optB88-vdW": -1.01, "RPBE": -0.56}, "in_rev-vdW-DF2": {"copies_by_their_bonds": {"N to 1 Mo": 4}, "bonds_to_the_slab_Å": {"N–Mo": "2.29 to 2.31"}, "to_the_nearest_other_copy_Å": "4.04 to 4.62", "mean_bader_charge_e": -0.03, "work_function_eV": 2.58, "largest_move_of_a_slab_atom_Å": 0.16, "the_last_copy's_wavenumbers_cm-1": "69 110 118 307 484 520 1101 1559 1563 3249 3364 3403", "structure_Å": "N 8.37 2.53 1.55; N 0.71 6.52 1.96; N 6.30 9.72 2.24; N 4.32 2.60 2.13"}}, {"copies": 6, "per_nm²": 5.4, "each_further_copy_eV": {"rev-vdW-DF2": -0.7, "r²SCAN+rVV10": -0.72, "optB88-vdW": -0.71, "RPBE": -0.15, "range": "0.57 eV, 100% of their mean size (0.02 eV without RPBE)", "signs": "agree"}, "mean_of_all_copies_eV": {"rev-vdW-DF2": -0.91, "r²SCAN+rVV10": -0.97, "optB88-vdW": -0.91, "RPBE": -0.42}, "in_rev-vdW-DF2": {"copies_by_their_bonds": {"N to 1 Mo": 6}, "bonds_to_the_slab_Å": {"N–Mo": "2.30 to 2.31"}, "to_the_nearest_other_copy_Å": "3.85", "mean_bader_charge_e": -0.07, "work_function_eV": 2.44, "largest_move_of_a_slab_atom_Å": 0.16, "the_last_copy's_wavenumbers_cm-1": "107 124 203 306 503 538 1030 1539 1546 3174 3320 3379", "structure_Å": "N 8.35 8.11 2.17; N 0.39 0.73 1.56; N 4.37 11.83 2.17; N 2.38 4.38 2.17; N 6.36 4.45 1.56; N 2.38 8.18 1.56"}}, {"copies": 8, "per_nm²": 7.2, "each_further_copy_eV": {"rev-vdW-DF2": -0.37, "r²SCAN+rVV10": -0.43, "optB88-vdW": -0.38, "RPBE": 0.23, "range": "0.66 eV, 187% of their mean size (0.06 eV without RPBE)", "signs": "differ, but only by RPBE's"}, "mean_of_all_copies_eV": {"rev-vdW-DF2": -0.77, "r²SCAN+rVV10": -0.83, "optB88-vdW": -0.78, "RPBE": -0.26}, "in_rev-vdW-DF2": {"copies_by_their_bonds": {"N to 1 Mo": 8}, "bonds_to_the_slab_Å": {"N–Mo": "2.32 to 2.37"}, "to_the_nearest_other_copy_Å": "3.22 to 3.59", "mean_bader_charge_e": -0.1, "work_function_eV": 2.27, "largest_move_of_a_slab_atom_Å": 0.17, "the_last_copy's_wavenumbers_cm-1": "112 131 220 253 408 433 1070 1552 1574 3211 3322 3354", "structure_Å": "N 8.58 8.30 2.02; N 0.32 0.60 1.52; N 6.75 0.69 2.09; N 2.85 4.61 1.95; N 6.30 4.33 1.53; N 2.41 8.15 1.57; N 3.56 1.50 2.38; N -0.39 5.22 2.39"}}, {"copies": 10, "per_nm²": 9.0, "each_further_copy_eV": {"rev-vdW-DF2": -0.16, "r²SCAN+rVV10": -0.24, "optB88-vdW": -0.18, "RPBE": 0.53, "range": "0.77 eV, 277% of their mean size (0.08 eV without RPBE)", "signs": "differ, but only by RPBE's"}, "mean_of_all_copies_eV": {"rev-vdW-DF2": -0.65, "r²SCAN+rVV10": -0.72, "optB88-vdW": -0.66, "RPBE": -0.1}, "in_rev-vdW-DF2": {"copies_by_their_bonds": {"N to 1 Mo": 10}, "bonds_to_the_slab_Å": {"N–Mo": "2.32 to 2.39"}, "to_the_nearest_other_copy_Å": "2.97 to 3.45", "mean_bader_charge_e": -0.12, "work_function_eV": 2.37, "largest_move_of_a_slab_atom_Å": 0.14, "the_last_copy's_wavenumbers_cm-1": "136 178 286 298 521 551 1054 1473 1553 3154 3267 3316", "structure_Å": "N 0.17 0.78 1.54; N 6.82 0.94 1.97; N 2.79 4.54 2.01; N 6.19 4.36 1.54; N 2.60 7.88 1.52; N -1.83 7.46 2.40; N -0.29 4.78 2.38; N 5.48 9.07 2.40; N 3.69 1.46 2.37; N 0.23 9.68 1.40"}}, {"copies": 12, "per_nm²": 10.8, "each_further_copy_eV": {"rev-vdW-DF2": 0.49, "r²SCAN+rVV10": 0.35, "optB88-vdW": 0.48, "RPBE": 1.35, "range": "1.00 eV, 150% of their mean size (0.14 eV without RPBE)", "signs": "agree"}, "mean_of_all_copies_eV": {"rev-vdW-DF2": -0.46, "r²SCAN+rVV10": -0.54, "optB88-vdW": -0.47, "RPBE": 0.14}, "in_rev-vdW-DF2": {"copies_by_their_bonds": {"N to 1 Mo": 12}, "bonds_to_the_slab_Å": {"N–Mo": "2.32 to 2.44"}, "to_the_nearest_other_copy_Å": "2.81 to 2.94", "mean_bader_charge_e": -0.13, "work_function_eV": 2.56, "largest_move_of_a_slab_atom_Å": 0.15, "the_last_copy's_wavenumbers_cm-1": "209 273 277 431 450 478 965 1558 1590 3174 3336 3405", "structure_Å": "N 6.66 4.32 1.54; N 4.30 2.23 2.42; N 1.56 3.30 2.40; N 7.53 7.00 2.39; N 0.31 5.95 2.42; N 6.29 9.67 2.42; N 3.56 10.75 2.40; N 0.17 9.39 1.35; N 8.14 1.94 1.36; N 0.70 0.61 1.55; N 4.15 5.68 1.35; N 2.69 8.07 1.55"}}], "denser_layers": "With 13 copies PET-MAD's relaxations left no such layer: a copy rose out of contact with the slab (32 starts). DFT didn't try that count. Beyond 10 in the cell further copies are unbound against NH3(g) in every method, so those rows are forced packings. A real layer may saturate well before that.", "lower_structures": ["In rev-vdW-DF2, with 10 in the cell, a start in which a copy rose out of contact with the slab ended 0.20 eV a cell lower, so that layer is at best metastable."], "whether_the_methods_agree_on_further_copies": {"margin_eV": 0.05, "on_each_member's_sign": {"agree": 4, "disagree": 2}, "on_each_pair's_order": {"agree": 15, "disagree": 0}}, "at_equilibrium": {"about": "Which of these counts, or none, has the lowest free energy under 10 Pa of NH3 as an ideal gas. Every copy is given the last one's harmonic vibrations, or the nearest row's where that copy isn't bound as most are, with modes under 50 cm⁻¹ raised to that. The entropy of their arrangement is left out, so it's rough, and it says nothing of how fast the layer forms, or of whether it reacts instead.", "°C": [200, 300, 400], "copies": {"rev-vdW-DF2": [1, 0, 0], "r²SCAN+rVV10": [1, 0, 0], "optB88-vdW": [1, 0, 0], "RPBE": [0, 0, 0]}, "the_next_lowest_in_rev-vdW-DF2": ["0, at +0.08 eV a cell", "1, at +0.14 eV a cell", "1, at +0.35 eV a cell"]}, "notes_on_the_results": {"doubts": ["The layer of 11 has no energy. In DFT a copy rose out of contact with the slab."]}, "run_times": ["a search for a fragment's layers with the learned potential PET-MAD (138 atoms): 3,553 s on 16 vCPUs (AMD EPYC).", "anneals by molecular dynamics, and relaxations with a learned potential, and not DFT, 7 runs (70 to 114 atoms): 26 to 124 s each on one shared H100.", "relaxations with a learned potential, and not DFT, 7 runs (70 to 114 atoms): 1 to 3 s each on one shared H100.", "rev-vdW-DF2 relaxation of a slab in our DFT code, 31 runs (66 to 114 atoms): 29 to 673 s each on 16 vCPUs (AMD EPYC).", "rev-vdW-DF2 single point on a slab in our DFT code, with a search for lower electronic states, 8 runs (66 to 114 atoms): 16 to 599 s each on 16 vCPUs (AMD EPYC).", "r²SCAN+rVV10 single point on a slab in our DFT code, with a search for lower electronic states, 7 runs (66 to 114 atoms): 117 to 317 s each on 16 vCPUs (AMD EPYC).", "optB88-vdW single point on a slab in our DFT code, with a search for lower electronic states, 7 runs (66 to 114 atoms): 36 to 100 s each on 16 vCPUs (AMD EPYC).", "RPBE single point on a slab in our DFT code, with a search for lower electronic states, 7 runs (66 to 114 atoms): 34 to 86 s each on 16 vCPUs (AMD EPYC).", "rev-vdW-DF2 force constants of an adsorbate by finite differences in our DFT code, 6 runs (70 to 114 atoms): 379 to 620 s each on 16 vCPUs (AMD EPYC)."]}